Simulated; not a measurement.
{"formula": "Cu2O", "space_group": "Pn-3m", "property": "a dopant's or impurity's charge states, levels and formation energy", "of": {"defect": "interstitial Mg"}, "series": ["Guests between the atoms in Cu2O (Pn-3m)", "Mg between the atoms in different crystals"], "results": {"r²SCAN": {"method": {"name": "r²SCAN supercell at one k-point, searched from several starting structures in PBEsol, corrected for its size, and set against HSE06's band edges", "program": "VASP 6.6.1 for the supercells and the alignment of the band edges, and our DFT code for the host's permittivities, gap in HSE06 and competing phases, with our own scripts for the search, the relaxations and the size correction", "known_error": "As it's run here, against 10 measured levels of interstitials (all in Si or Ge), this method was 0.08 eV off on average, or 7% of the gap (18% at worst), where guessing mid-gap is 27% off. Any that it didn't find in the gap (2) count as at its edge. That passed our mark. The tests of the method as it's run here weren't blind: the calculation, and our rules for which values count, were refined after results on those cases had been seen, though nothing was fitted to them. Formation energies were checked only for 8 interstitial 3d metals in Si, and were 0.43 eV (16%) from measured ones on average, and mostly too low.", "formation_energies": "They are VASP's, and aren't shifted to our DFT code's, since no repeat in that code gave one. Only one of the host's elements is set by our DFT code's formation energy of the host. VASP's PAW files here are lighter, and on 247 binary compounds such files' formation energies differed from our DFT code's by 2% on average, but by up to 0.6 eV an ion in oxides."}, "values": {"stable_charges": null, "transition_levels": null, "formation_energy_with_fermi_level_at_valence_band_top_eV": null, "formation_energy_with_fermi_level_in_mid_gap_eV": null}}, "HSE06": {"method": {"name": "HSE06 supercell at one k-point, with the atoms relaxed from where r²SCAN left them after a search in PBEsol, and also from where the other hybrid did, and corrected for its size", "program": "Our DFT code, after the semilocal runs in VASP 6.6.1, with our own scripts for the search, the relaxations and the size correction", "known_error": "As it's run here, against 9 measured levels of interstitials (all in Si or Ge), this method was 0.13 eV off on average, or 12% of the gap (28% at worst), where guessing mid-gap is 26% off. Any that it didn't find in the gap (2) count as at its edge. That missed our pass mark, since it lacked over a fifth of the levels. It gave no value for 1 more. The tests of the method as it's run here weren't blind: the calculation, and our rules for which values count, were refined after results on those cases had been seen, though nothing was fitted to them."}, "values": {"stable_charges": null, "transition_levels": null}}, "DD-RSH-CAM": {"method": {"name": "DD-RSH-CAM supercell at one k-point, with the atoms relaxed from where r²SCAN left them after a search in PBEsol, and also from where the other hybrid did, and corrected for its size", "program": "Our DFT code, after the semilocal runs in VASP 6.6.1, with our own scripts for the search, the relaxations and the size correction", "known_error": "As it's run here, against 9 measured levels of interstitials (all in Si or Ge), this method was 0.23 eV off on average, or 20% of the gap (54% at worst), and mostly too high, where guessing mid-gap is 26% off. Any that it didn't find in the gap (2) count as at its edge. That missed our pass mark, since it lacked over a fifth of the levels. It gave no value for 1 more. The tests of the method as it's run here weren't blind: the calculation, and our rules for which values count, were refined after results on those cases had been seen, though nothing was fitted to them."}, "values": {"stable_charges": null, "transition_levels": null}}}, "agreement": "No functional gave this defect settled charges or levels, so there are none to compare.", "explaining_quantities": {"about": "These are for the first supercell, and the charges that came out stable, except those whose energy is only an estimate. Each functional relaxes from the last one's structure, and stops once it's predicted to gain under 8 meV more (16 in r²SCAN, after its first step), so distances may be a few hundredths of an Å off its own minimum, or still the last one's. One k-point can split bonds that should be equal, by as much as 6% for a soft centre in a narrow gap, and so a splitting of that size doesn't show a real distortion. A guest's move off its site may be false too. Orbitals are Kohn–Sham ones at the supercell's one k-point, which misses the band edges, and count from that functional's own valence-band top with no correction for the cell's charge, so they aren't transition levels. The nearest atoms needn't all be bonded.", "host_band_edges_on_r²SCAN's_structure_with_the_mean_potentials_aligned": {"r²SCAN": {"valence_band_top_eV": 0.0, "conduction_band_bottom_eV": 0.79}, "HSE06": {"valence_band_top_eV": -0.82, "conduction_band_bottom_eV": 1.21}}, "r²SCAN": {"moments_and_shares": "within VASP's atomic spheres", "by_charge": {"+2": {"is_settled": false, "nearest_atoms_Å": {"O": [1.96, 2.0, 2.04, 2.06]}, "largest_move_of_a_host_atom_Å": 1.69, "the_cell's_moment_μB": 0, "highest_filled_orbital": {"eV": -0.22, "percent_on_the_guest": 0}, "lowest_empty_orbital": {"eV": 0.68, "percent_on_the_guest": 1}}, "+1": {"is_settled": false, "nearest_atoms_Å": {"O": [1.99, 1.99, 2.0, 2.02]}, "largest_move_of_a_host_atom_Å": 1.27, "the_cell's_moment_μB": 1, "moment_on_the_guest_μB": 0.01, "highest_filled_orbital": {"eV": 0.58, "percent_on_the_guest": 1}, "lowest_empty_orbital": {"eV": 0.7, "percent_on_the_guest": 1}}, "0": {"is_settled": false, "nearest_atoms_Å": {"O": [1.98, 1.99, 1.99, 2.02]}, "largest_move_of_a_host_atom_Å": 1.28, "the_cell's_moment_μB": 0, "highest_filled_orbital": {"eV": 0.63, "percent_on_the_guest": 1}, "lowest_empty_orbital": {"eV": 1.19, "percent_on_the_guest": 0}}}}, "HSE06": {"moments_and_shares": "Hirshfeld's and Voronoi's, in our DFT code", "by_charge": {"+2": {"is_settled": false, "nearest_atoms_Å": {"O": [2.02, 2.03, 2.03, 2.04]}, "largest_move_of_a_host_atom_Å": 1.14, "the_cell's_moment_μB": 0, "highest_filled_orbital": {"eV": -0.24, "percent_on_the_guest": 0}, "lowest_empty_orbital": {"eV": 1.84, "percent_on_the_guest": 2}}, "+1": {"is_settled": false, "nearest_atoms_Å": {"O": [2.01, 2.02, 2.02, 2.04]}, "largest_move_of_a_host_atom_Å": 1.19, "the_cell's_moment_μB": 1, "moment_on_the_guest_μB": 0.03, "highest_filled_orbital": {"eV": 1.34, "percent_on_the_guest": 2}, "lowest_empty_orbital": {"eV": 1.92, "percent_on_the_guest": 2}}, "0": {"is_settled": false, "nearest_atoms_Å": {"O": [2.01, 2.01, 2.02, 2.05]}, "largest_move_of_a_host_atom_Å": 1.21, "the_cell's_moment_μB": 0, "highest_filled_orbital": {"eV": 1.44, "percent_on_the_guest": 2}, "lowest_empty_orbital": {"eV": 2.33, "percent_on_the_guest": 1}}}}, "DD-RSH-CAM": {"moments_and_shares": "Hirshfeld's and Voronoi's, in our DFT code", "by_charge": {"+2": {"is_settled": false, "nearest_atoms_Å": {"O": [2.01, 2.02, 2.02, 2.03]}, "largest_move_of_a_host_atom_Å": 1.15, "the_cell's_moment_μB": 0, "highest_filled_orbital": {"eV": -0.16, "percent_on_the_guest": 0}, "lowest_empty_orbital": {"eV": 2.24, "percent_on_the_guest": 3}}, "+1": {"is_settled": false, "nearest_atoms_Å": {"O": [1.99, 2.0, 2.0, 2.03]}, "largest_move_of_a_host_atom_Å": 1.13, "the_cell's_moment_μB": 1, "moment_on_the_guest_μB": 0.01, "highest_filled_orbital": {"eV": 1.61, "percent_on_the_guest": 2}, "lowest_empty_orbital": {"eV": 2.96, "percent_on_the_guest": 2}}, "0": {"is_settled": false, "nearest_atoms_Å": {"O": [1.99, 2.0, 2.0, 2.03]}, "largest_move_of_a_host_atom_Å": 1.19, "the_cell's_moment_μB": 0, "highest_filled_orbital": {"eV": 1.64, "percent_on_the_guest": 2}, "lowest_empty_orbital": {"eV": 2.84, "percent_on_the_guest": 1}}}}}, "structure": {"host": {"relaxed_in": "r²SCAN", "relaxed_by": "our DFT code", "origin_choice": 2, "cell": {"a": 4.247}, "sites": [["Cu", "4b", 0, 0, 0], ["O", "2a", 0.25, 0.25, 0.25]], "starting_structure": "a measured one from the Crystallography Open Database"}, "defect_in_r²SCAN": {"supercell_vectors_Å": [[0.0, -4.247, -8.493], [-8.493, 0.0, 4.247], [-4.247, 8.493, 0.0]], "the_16_nearest_atoms_from_the_guest_by_charge_Å": {"+2, not settled": [["O", -0.05, 1.67, 1.03], ["O", 1.75, -0.13, -0.97], ["O", -0.08, -1.82, 0.93], ["O", -1.85, -0.09, -0.91], ["Cu", -1.98, -1.83, 0.08], ["Cu", -1.19, 0.98, -2.31], ["Cu", -1.24, 0.99, 2.33], ["Cu", 1.06, -1.27, 2.35], ["Cu", 1.08, -1.31, -2.32], ["Cu", 2.63, 1.22, 0.12], ["Cu", -1.13, 2.93, 0.18], ["Cu", 2.96, -1.29, -0.04], ["Cu", -3.13, 0.86, 0.08], ["Cu", 0.94, -3.17, 0.11], ["Cu", 1.05, 2.81, 2.0], ["O", 0.12, 1.97, -3.16]], "+1, not settled": [["O", 0.0, 1.71, 1.01], ["O", -1.79, 0.04, -0.88], ["O", 1.73, -0.1, -1.0], ["O", -0.05, -1.78, 0.95], ["Cu", 2.14, 1.55, 0.06], ["Cu", -1.98, -1.77, 0.1], ["Cu", 1.12, -1.19, 2.31], ["Cu", -1.21, 1.06, 2.33], ["Cu", -1.17, 1.06, -2.36], ["Cu", 1.05, -1.24, -2.37], ["Cu", -1.08, 2.99, 0.17], ["Cu", 3.0, -1.1, -0.01], ["Cu", -3.08, 0.95, 0.13], ["Cu", 0.96, -3.13, 0.11], ["Cu", 1.09, 2.89, 1.99], ["Cu", -2.94, -0.93, -2.03]], "0, not settled": [["O", -1.78, 0.06, -0.87], ["O", -0.01, 1.7, 1.02], ["O", 1.7, -0.13, -1.03], ["O", -0.06, -1.77, 0.95], ["Cu", 2.14, 1.53, 0.09], ["Cu", -1.99, -1.77, 0.09], ["Cu", 1.12, -1.19, 2.31], ["Cu", -1.24, 1.06, 2.33], ["Cu", 0.99, -1.25, -2.39], ["Cu", -1.22, 1.05, -2.41], ["Cu", 2.97, -1.09, 0.0], ["Cu", -1.1, 2.98, 0.18], ["Cu", -3.07, 0.95, 0.15], ["Cu", 0.94, -3.13, 0.11], ["Cu", -2.92, -0.92, -2.02], ["Cu", 1.1, 2.88, 1.99]]}}}, "notes": {"on all the methods": ["Charges from +2 to 0 were calculated, in a supercell of 54 atoms whose images lie 9.5 Å apart. There, at one mean-value k-point, away from Γ, VASP relaxed eight defect structures with PBEsol, and then, with r²SCAN, the best at each charge that the defect held. A relaxation stops, often at its first step in the second functional, once it is predicted to gain under 4 meV more in the first or 8 meV in the second (16 after its first step), and that gain is counted. One that runs out of steps may have up to 50 meV left. The size correction (after Kumagai and Oba) uses a static permittivity of 9.2.", "Only its likeliest places were calculated, so a lower one may have been missed.", "A guest that takes a host atom's site, and leaves that atom between the others, can count as this defect too, but the search often misses such forms. The values aren't compared with those of the two as separate defects, which may cost less.", "Every value leaves out spin–orbit coupling, which in r²SCAN narrows the host's gap by 0.09 eV (11%).", "The host was relaxed with its symmetry kept. On a coarser k-mesh that both codes took, VASP's gap with the supercell's PAW files differs from our DFT code's in HSE06 by +0.007 eV (+0.4%), and in DD-RSH-CAM by +0.018 eV (+0.8%).", "DD-RSH-CAM's share of exact exchange comes from the electronic permittivity in r²SCAN, and wasn't made self-consistent. Fitted to the screening in the random-phase approximation on r²SCAN's bands, its inverse range is 1.37 Å⁻¹.", "The search can miss a lower structure. In the quickest 59 settled defects of a random sample, twelve further random starting structures at each charge that they held lowered the least energy at some Fermi level by over 0.1 eV in 8, in r²SCAN's first supercell, and by up to 1.3 eV (26% of that gap). This record's search had no such random structures.", "To scale any error here, 0.1 eV is 4.9% of this crystal's gap in HSE06. The tests and other runs of ours that the methods' notes cite mostly used earlier builds of the programs."], "on r²SCAN": ["The band edges are HSE06's, by our DFT code, 2.0 eV apart, with the top placed by VASP. Aligned by the mean electrostatic potential, HSE06's valence-band top lies 0.82 eV below r²SCAN's, and its conduction-band bottom 0.42 eV above r²SCAN's, whose gap is 0.79 eV with the supercell's settings. Unless it is said below, a deep level stays put while those edges move, so its depth changes by that edge's shift.", "The defect's levels aren't settled, since at a charge of 0 a rearrangement reached the far half of the cell. Started from the same rearrangement, the perfect supercell gains nothing that matters in PBEsol, so the rearrangement is the defect's own, and reaches too far for this cell.", "The study goes on without counting those runs of the defect, so none of the numbers below is settled. As the Fermi level rises through the gap, the defect's charge goes from +2 to +1, then 0. (+2/+1) lies 1.36 eV above the valence-band top and 0.68 eV below the conduction-band bottom. (+1/0) lies 1.76 eV above the valence-band top and 0.28 eV below the conduction-band bottom. At a charge of +1 and 0 the electron has a wide orbital made of the band's own states, so that electron's energy is counted from the conduction-band bottom, and moves with it from r²SCAN to HSE06.", "At a charge of +2, it has 4 O at 1.96 to 2.06 Å, and one Cu atom has moved 1.7 Å away from it. At a charge of +1, with one unpaired electron, it has 4 O at 1.99 to 2.02 Å, and 2 Cu atoms have moved 1.1 to 1.3 Å away from it. At a charge of 0, it has 4 O at 1.98 to 2.02 Å, and 2 Cu atoms have moved 1.1 to 1.3 Å away from it.", "Formation energy, not settled: 4.21 eV with the Fermi level in mid-gap (2.18 eV at the valence-band top and 5.29 eV at the conduction-band bottom), under the conditions of growth that favour the defect most, with a chemical potential, counted from the element at 0 K, of −4.38 eV for Mg, in equilibrium with elemental Cu, solid CuO from the Materials Project and solid MgO from the Materials Project. These energies put the crystal 34 meV per atom above its competing phases of other formulas, so it is taken as level with them, which narrows the chemical potentials' range or fixes them.", "At a charge of +1 the defect can capture a hole from the valence-band top, which frees 1.36 eV. Its luminescence isn't settled, since its levels aren't, so these numbers are only for information. The atoms then move, by 5.6 amu^½ Å in mass-weighted distance, and give 0.02 eV to phonons, so the emission peaks at 1.33 eV. They relax too little within the cell for the phonons' energy to be told from noise, but by a classical estimate the band is 0.08 eV wide at half its height at 300 K. The two states' parabolas cross 18.0 eV up, which is the classical barrier to capture without light. Any error in HSE06's gap passes into these energies.", "At a charge of 0 at least one starting structure didn't settle, or moved atoms too far out for this cell, and is left out. No run was made at a negative charge, since the search stops where PBEsol shows no level of the defect's own for more electrons, so such a state isn't ruled out.", "These further numbers aren't settled. Another state at a charge of 0 isn't counted, since a rearrangement reached the far half of the cell. If it is counted, then by r²SCAN's own states, at +2, +1 and 0, (+2/0) lies 0.95 eV above the valence-band top. The formation energy in mid-gap is then 4.09 eV, under the conditions of growth that favour the defect most.", "The chemical potentials rest on energies at 0 K in r²SCAN, by our DFT code, of the elements, the host and any competing phases, each relaxed within its symmetry and searched for lower magnetic states in small cells. Those phases were picked from lists of known and predicted crystals by earlier calculations and learned potentials' estimates, so one may have been missed. Unmeasured cells that seem to be only the host with a little of the guest weren't counted.", "Only the nearest neighbours are listed, so longer bonds may be left out."], "on HSE06": ["The defect's levels aren't settled, since at a charge of 0 a rearrangement reached the far half of the cell. Started from the same rearrangement, the perfect supercell gains nothing that matters in PBEsol, so the rearrangement is the defect's own, and reaches too far for this cell. The study goes on without counting those runs of the defect, so none of the numbers below is settled.", "Our DFT code then relaxed the perfect cell and five of the defect's structures in HSE06, on the same lattice. The perfect cell's atoms hardly moved. The valence-band top is the perfect cell's highest level, moved by HSE06's step from its k-point to the true top, and the gap of 2.0 eV is HSE06's by our DFT code.", "At each structure's end our DFT code searched for a lower electronic state, with the net spin free. The atoms were held in that search, so it can miss a state that is lower only once they have moved. For the states that count it found none more than 0.03 eV lower.", "At a charge of +2 the defect was also relaxed from the structure and spin that it has in DD-RSH-CAM, which gave the state that counts, whose gain on relaxing is from there.", "As the Fermi level rises through the gap, the defect's charge goes from +2 to +1, then 0. (+2/+1) lies 1.11 eV above the valence-band top and 0.92 eV below the conduction-band bottom. (+1/0) lies 1.53 eV above the valence-band top and 0.51 eV below the conduction-band bottom.", "Counting from the valence-band top, the study from r²SCAN's energies, in the same gap, has (+2/+1) at 1.36 eV; (+1/0) at 1.76 eV.", "At a charge of +2, it has 4 O at 2.03 Å, and 2 Cu atoms have moved 1.0 to 1.1 Å away from it. At a charge of +1, with one unpaired electron and 37% of the atoms' spin on six Cu, it has 4 O at 2.01 to 2.04 Å, and 2 Cu atoms have moved 1.0 to 1.2 Å away from it. At a charge of 0, it has 4 O at 2.01 to 2.05 Å, and 2 Cu atoms have moved 1.0 to 1.2 Å away from it.", "The defect's own relaxation in HSE06 gained 0.03 eV at +2, 0.14 eV at +1 and 0.16 eV at 0. At a charge of 0 a carrier has a wide orbital, which in so small a cell gains up to 0.19 eV too much by exchange with itself, so it may be bound that much less.", "At a charge of +1 the defect can capture a hole from the valence-band top, which frees 1.11 eV. Its luminescence isn't settled, since its levels aren't, so these numbers are only for information. The atoms then move, by 2.6 amu^½ Å in mass-weighted distance, and give 0.09 eV to phonons, so the emission peaks at 1.02 eV. By the forces that set off that motion, the phonons' mean energy is 38 meV, and so the Huang–Rhys factor is 2.3. That makes the band 0.14 eV wide at half its height in the cold, and 0.17 eV at 300 K. The two states' parabolas cross 2.9 eV up, which is the classical barrier to capture without light. Any error in HSE06's gap passes into these energies.", "At a charge of 0 at least one starting structure didn't settle, or moved atoms too far out for this cell, and is left out. No run was made at a negative charge, since the search stops where PBEsol shows no level of the defect's own for more electrons, so such a state isn't ruled out.", "These further numbers aren't settled. Another state at a charge of 0 isn't counted, since a rearrangement reached the far half of the cell before the hybrid's own relaxation. If it is counted, then by HSE06's own states, at +2, +1 and 0, (+2/0) lies 0.95 eV below the conduction-band bottom.", "Only the nearest neighbours are listed, so longer bonds may be left out."], "on DD-RSH-CAM": ["The defect's levels aren't settled, since at a charge of 0 a rearrangement reached the far half of the cell. Started from the same rearrangement, the perfect supercell gains nothing that matters in PBEsol, so the rearrangement is the defect's own, and reaches too far for this cell. The study goes on without counting those runs of the defect, so none of the numbers below is settled.", "Our DFT code then relaxed the perfect cell and five of the defect's structures in DD-RSH-CAM, on the same lattice. The perfect cell's atoms hardly moved. The valence-band top is the perfect cell's highest level, moved by DD-RSH-CAM's step from its k-point to the true top, and the gap of 2.3 eV is DD-RSH-CAM's by our DFT code. DD-RSH-CAM's share of exact exchange falls from 100% at short range to 12% at long range, which is the inverse of the crystal's electronic permittivity, and is half way between at 0.3 Å. In our tests DD-RSH-CAM gives Cu₂O its measured gap, but makes those of CuCl, CuBr and CuI 0.5 to 0.8 eV too wide.", "At each structure's end our DFT code searched for a lower electronic state, with the net spin held, since that search didn't finish in the perfect cell. The atoms were held in that search, so it can miss a state that is lower only once they have moved. For the states that count it found none more than 0.03 eV lower.", "At a charge of +2 the defect was also relaxed from the structure and spin that it has in HSE06, which gave no clearly lower state that it holds tightly.", "Its levels in DD-RSH-CAM aren't settled, since at a charge of 0 a carrier has a wide orbital, which in so small a cell gains up to 0.3 eV too much by exchange with itself.", "Counting from the valence-band top, the study from r²SCAN's energies, in HSE06's gap of 2.0 eV, has (+2/+1) at 1.36 eV; (+1/0) at 1.76 eV. That puts (+2/+1) 0.68 eV and (+1/0) 0.28 eV below HSE06's conduction-band bottom.", "These further numbers aren't settled. Another state at a charge of 0 isn't counted, since a rearrangement reached the far half of the cell before the hybrid's own relaxation. If it is counted, then by DD-RSH-CAM's own states, at +2, +1 and 0, (+2/+1) lies 0.97 eV above the valence-band top, and (+1/0) lies 0.42 eV below the conduction-band bottom."]}, "run_times": ["HSE06 single point, with a search for lower states, in our DFT code, 2 runs (54 to 55 atoms): 114 to 450 s each on 8 vCPUs (AMD EPYC).", "HSE06 relaxation, with a search for lower states, in our DFT code, 6 runs (54 to 55 atoms): 210 to 5,792 s each on 8 vCPUs (AMD EPYC, Intel Xeon).", "HSE06 band edges of the host in our DFT code (6 atoms): 7 s on 16 vCPUs (AMD EPYC).", "DD-RSH-CAM single point, with a search for lower states, in our DFT code (54 atoms): 2,666 s on 8 vCPUs (AMD EPYC).", "DD-RSH-CAM relaxation, with a search for lower states, in our DFT code, 7 runs (54 to 55 atoms): 423 to 2,732 s each on 8 vCPUs (AMD EPYC, Intel Xeon).", "DD-RSH-CAM band edges of the host in our DFT code (6 atoms): 8 s on 16 vCPUs (AMD EPYC)."]}